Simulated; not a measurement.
{"step": "H in the O vacancy → the vacancy + H on a nearby anion, in a cell of charge +1", "site": "a vacancy of O", "place": "0.3 Å into the orthorhombic HfO₂ from interface 2, orthorhombic HfO₂(100) over amorphous SiO₂", "stack": "orthorhombic HfO₂(100) on amorphous SiO₂", "series": ["H in the O vacancy → the vacancy + H on a nearby anion, in a cell of charge +1, at the vacancy that O223 leaves in a stack of orthorhombic HfO₂(100) on amorphous SiO₂, and in stacks of the same bonding, by the share of Zr among Hf and Zr"], "model": "The clean cell has 261 atoms and is 11.3 × 11.3 Å in the plane. It repeats 13 Å of orthorhombic HfO₂ and 13 Å of amorphous SiO₂, with no vacuum. The periodic stack has 13 Å of orthorhombic HfO₂(100), at its own lattice, and 13 Å of amorphous SiO₂, with two abrupt interfaces and no hydrogen. The crystal's longest axis is normal to the interfaces, so it is polarised along them, and not across them. The glass was melted and quenched between the crystal's faces, with springs to keep the crystal whole, on the learned potential NEP89, and then annealed on the learned potential PET-MAD, while a restraint kept the layers from polarising along the normal. This one was chosen from 8 that r²SCAN relaxed, by their energies, gaps, built-in fields and odd coordinations. r²SCAN aged it by keeping whichever of 210 local disturbances lowered it, and relaxed its atoms and its period. It is one model of many possible local structures.", "method": "Plane-wave PAW DFT in our DFT code, with waves that fade out about a cutoff of 510 eV and end at 561, the one k-point (¼, ¼, ¼) and 0.01 eV of Gaussian smearing. A model of springs sketched routes for this step, with its possible partners and the sides from which they meet. A learned potential followed those, and proposed 4 routes. The meta-GGA r²SCAN took a single point at each one's top, and relaxed the ends of the lowest 2, with all atoms free in a fixed lattice. It ran a climbing-image nudged elastic band of five inner images on 1 of them. The screened hybrid HSE06 then relaxed that route's ends and band again. The values in the double range-separated hybrid HISS are single points on HSE06's structures. A charge's periodic images are removed by this study's own solution of Komsa and Pasquarello's model for layered dielectrics. A band edge is the bulk's in the same functional, lined up by the potential in its layer. Every functional's start, top and end were solved with a search for lower electronic states. This is one step at one site of one model, and another mechanism can be lower. The energies have no vibrations, tunnelling or temperature.", "known_errors": "Against 10 measured activation energies of H₂'s reaction with dangling bonds and of the H's loss, with zero-point terms, HSE06 was 0.35 eV off on average (16% of their size). That missed our marks, but beat predicting no change between like cases. The others' mean misses were: HISS 0.36 eV (17%), r²SCAN 0.39 eV (18%). At the Si and Ge of a channel, its barriers counted from H₂ in the gas were on average 0.33 eV too low (21%), and its energies to free an H atom 0.48 eV too high (18%). Some of the measured barriers count from H₂ dissolved in the oxide, which could move that first error by 0.1 eV (6%) either way. Those are all in Si, SiGe, SiC or SiO₂, and no other material's, passivant's or step's energy was checked. In 162 cases drawn at random, a wider search from another seed found a top over 0.1 eV lower in r²SCAN for 11, by up to 1.05 eV (65% of its barrier). In 124 cases, VASP's r²SCAN barrier on the same structures differed by 0.01 eV on average (0.9%).", "conventions": "The reaction energy is the end's less the start's. Each is this route's own local minimum, with the reactants or the products side by side, and their lowest form can lie well under it. Atoms keep their numbers in the clean stack, but for added ones and the site's own H, which follow those, and z runs across the layers. Each near atom is given in one periodic image, so a bond may cross the cell's edge. An IAO charge is an atom's charge in our DFT code's intrinsic atomic orbitals. This thin cell's gap is wider than the bulk's, so it can hold a carrier on atoms that it would leave in a thick layer.", "bonds_in_HSE06": {"broken": ["Hf6–H262", "Si174–H262"], "formed": ["Hf6–Si174", "Hf8–O227", "O125–H262"]}, "barrier_eV": {"HSE06": 2.2, "HISS": 2.44, "r²SCAN": 2.26}, "reverse_barrier_eV": {"HSE06": 1.2, "HISS": 1.3, "r²SCAN": 1.16}, "reaction_energy_eV": {"HSE06": 1.0, "HISS": 1.14, "r²SCAN": 1.11}, "agreement_of_the_functionals": {"spread_of_the_barrier": "0.24 eV, or 11% of HSE06's barrier", "all_give_the_reaction_energy_one_sign": true}, "paths": {"HSE06": {"distance_along_it_angstrom": [0.0, 0.69, 1.42, 2.21, 2.97, 3.65, 4.34], "uncorrected_energy_eV": [0.0, 0.04, 0.55, 2.24, 1.68, 1.15, 1.02], "lengths_angstrom": {"Hf1–H262": [3.51, 3.27, 2.76, 2.39, 2.4, 2.49, 2.48], "Hf6–Si174": [3.44, 3.45, 3.37, 3.19, 3.05, 2.99, 2.97], "Hf6–H262": [2.16, 2.11, 2.11, 2.06, 2.31, 2.54, 2.65], "Hf8–O227": [2.92, 2.58, 2.42, 2.37, 2.39, 2.38, 2.37], "O125–H262": [2.95, 2.72, 2.1, 1.16, 0.97, 0.97, 0.97], "Si174–H262": [1.49, 1.49, 1.5, 1.85, 2.49, 3.13, 3.42]}}, "r²SCAN": {"distance_along_it_angstrom": [0.0, 0.73, 1.53, 2.39, 3.07, 3.76, 4.42], "uncorrected_energy_eV": [0.0, 0.03, 0.47, 2.3, 1.84, 1.26, 1.13], "lengths_angstrom": {"Hf1–H262": [3.5, 3.32, 2.78, 2.37, 2.39, 2.47, 2.48], "Hf6–Si174": [3.44, 3.44, 3.37, 3.16, 3.05, 2.98, 2.97], "Hf6–H262": [2.15, 2.11, 2.08, 2.06, 2.3, 2.55, 2.65], "Hf8–O227": [2.97, 2.65, 2.45, 2.39, 2.4, 2.39, 2.38], "O125–H262": [2.95, 2.77, 2.15, 1.15, 0.98, 0.97, 0.97], "Si174–H262": [1.49, 1.49, 1.49, 1.9, 2.47, 3.12, 3.43]}}}, "hydrogen's_vibrations_in_r²SCAN": {"moving_atoms_with_all_others_held": ["H262"], "harmonic_modes_per_cm": {"start": [784, 964, 2205], "top": ["684i", 1073, 1672], "end": [867, 1001, 3476]}, "zero_point_energy_to_add_eV": {"barrier": {"H": -0.075, "D": -0.053}, "reverse_barrier": {"H": -0.161, "D": -0.114}, "reaction_energy": {"H": 0.086, "D": 0.061}}}, "rates": {"about": "Estimates as (kT/h) exp(−barrier/kT), with any zero-point term above, and with no entropy or tunnelling. They are for atoms that already lie as at that end, so the supply of a reactant isn't in them. A barrier under 0.15 eV has none, nor has a path with no top between its ends, or an end that is held or that lies over a dip. The isotope ratio is from the harmonic partition functions of the modes above. An error of 0.1 eV is a factor of 18 at 125 °C, and of 6 at 400 °C.", "forward at 125 °C": {"log10_per_second": {"HSE06": -14.0, "HISS": -17.0, "r²SCAN": -14.7}, "spread_in_decades": 3.0, "rate_over_that_with_D_for_every_moving_H": 2.1}, "forward at 400 °C": {"log10_per_second": {"HSE06": -2.8, "HISS": -4.6, "r²SCAN": -3.2}, "spread_in_decades": 1.8, "rate_over_that_with_D_for_every_moving_H": 1.7}, "reverse at 125 °C": {"log10_per_second": {"HSE06": -0.2, "HISS": -1.5, "r²SCAN": 0.3}, "spread_in_decades": 1.8, "rate_over_that_with_D_for_every_moving_H": 4.2}, "reverse at 400 °C": {"log10_per_second": {"HSE06": 5.4, "HISS": 4.6, "r²SCAN": 5.7}, "spread_in_decades": 1.1, "rate_over_that_with_D_for_every_moving_H": 2.5}}, "electrons_in_HSE06": {"gap of orthorhombic HfO₂, eV": 6.03, "start": {"iao_charges": {"H262": -0.24, "Si174": 1.62, "Hf6": 1.52, "Hf1": 1.56, "O125": -0.77}, "localised orbitals over the valence edge of orthorhombic HfO₂": [{"eV": -0.02, "spin": "both", "filling": 1.0, "largest_shares": {"O125": 0.28, "O96": 0.22, "O150": 0.08, "O203": 0.08}}]}, "top": {"iao_charges": {"H262": 0.18, "Si174": 1.19, "Hf6": 1.46, "Hf1": 1.55, "O125": -0.75}, "localised orbitals over the valence edge of orthorhombic HfO₂": [{"eV": 1.29, "spin": "both", "filling": 1.0, "largest_shares": {"Si174": 0.26, "H262": 0.22, "O125": 0.15, "O227": 0.06}}]}, "end": {"iao_charges": {"H262": 0.39, "Si174": 1.04, "Hf6": 1.43, "Hf1": 1.57, "O125": -0.72}, "localised orbitals over the valence edge of orthorhombic HfO₂": [{"eV": 1.38, "spin": "both", "filling": 1.0, "largest_shares": {"Si174": 0.45, "Hf6": 0.14, "O227": 0.09, "O261": 0.07}}, {"eV": 5.9, "spin": "both", "filling": 0.0, "largest_shares": {"Hf6": 0.14, "Hf7": 0.04, "Si174": 0.03, "Hf5": 0.03}}]}}, "ends_in_HSE06": {"start": [{"atom": "H262", "bonds_angstrom": {"Si174": 1.495, "Hf6": 2.158}, "bond_angles_degrees": [139.8]}, {"atom": "Si174", "bonds_angstrom": {"H262": 1.495, "O258": 1.58, "O227": 1.584, "O261": 1.633}, "bond_angles_degrees": [101.9, 103.0, 108.1, 110.0, 112.6, 120.9]}, {"atom": "Hf6", "bonds_angstrom": {"O96": 2.095, "O113": 2.097, "O124": 2.1, "H262": 2.158, "O125": 2.161, "O104": 2.171, "O200": 2.179, "O249": 2.325}}, {"atom": "Hf1", "bonds_angstrom": {"O227": 1.987, "O125": 1.995, "O150": 2.054, "O251": 2.091, "O108": 2.142, "O111": 2.18}}, {"atom": "O125", "bonds_angstrom": {"Hf1": 1.995, "Hf6": 2.161, "Hf15": 2.178}, "bond_angles_degrees": [91.6, 126.5, 131.0]}], "end": [{"atom": "H262", "bonds_angstrom": {"O125": 0.97}}, {"atom": "Si174", "bonds_angstrom": {"O258": 1.614, "O227": 1.683, "O261": 1.718, "Hf6": 2.967}, "bond_angles_degrees": [89.4, 104.0, 109.6, 109.7, 111.2, 126.4]}, {"atom": "Hf6", "bonds_angstrom": {"O96": 2.093, "O124": 2.107, "O200": 2.19, "O113": 2.204, "O104": 2.212, "O125": 2.268, "O249": 2.294, "Si174": 2.967}}, {"atom": "Hf1", "bonds_angstrom": {"O227": 1.984, "O251": 2.015, "O150": 2.075, "O108": 2.089, "O125": 2.134, "O111": 2.157}}, {"atom": "O125", "bonds_angstrom": {"H262": 0.97, "Hf1": 2.134, "Hf6": 2.268, "Hf15": 2.384}, "bond_angles_degrees": [89.1, 99.1, 102.2, 119.2, 120.7, 127.0]}]}, "near_atoms_in_HSE06_angstrom": {"start": {"H262": [-0.46, -1.22, -0.55], "O125": [0.73, 0.68, 1.38], "Si174": [-1.69, -0.51, -1.0], "Hf6": [0.73, -1.47, 1.23], "O227": [-1.58, 1.03, -0.66], "O200": [2.1, -0.88, -0.35], "Hf1": [-0.61, 2.03, 0.76], "O150": [1.1, 2.78, -0.09], "O258": [-1.81, -1.0, -2.5], "O96": [0.03, -0.8, 3.09], "O261": [-2.94, -1.01, -0.08], "O111": [-2.07, 1.16, 2.13], "O124": [-0.99, -2.64, 1.51], "O113": [2.55, -1.08, 2.21], "O249": [1.42, -3.19, -0.17], "Si170": [2.62, -2.35, -0.87], "O143": [3.49, 1.53, -0.62], "Hf15": [1.69, 0.61, 3.33], "Hf4": [3.86, -0.23, 0.65], "Hf8": [-3.86, 0.61, 1.12], "O251": [-1.02, 3.77, -0.32], "O109": [3.3, 1.34, 2.11], "Hf2": [-2.93, -2.77, 1.02], "O108": [-0.82, 3.48, 2.33], "Hf10": [3.03, 3.1, 0.72], "Si171": [0.59, 4.3, -0.75], "O85": [0.58, 2.09, 4.14], "O129": [-3.06, 4.11, 1.64]}, "top, those over 0.1 Å from the start": {"H262": [0.0, 0.0, 0.0], "O125": [0.48, 0.57, 0.9], "Si174": [-1.56, -0.52, -0.84], "Hf6": [0.69, -1.56, 1.15], "O227": [-1.98, 1.06, -0.47], "Hf1": [-0.79, 2.14, 0.72], "O150": [1.02, 2.85, 0.0], "O258": [-1.65, -0.9, -2.4], "O96": [0.04, -0.66, 2.98], "O261": [-2.96, -1.11, -0.11], "O249": [1.49, -3.28, -0.16], "Hf8": [-3.79, 0.59, 1.01], "O251": [-1.09, 3.82, -0.4], "O109": [3.19, 1.35, 2.07]}, "end, those over 0.1 Å from the start": {"H262": [1.35, 0.91, 0.39], "O125": [0.77, 0.73, 1.15], "Si174": [-1.51, -0.58, -0.74], "Hf6": [0.6, -1.53, 1.11], "O227": [-1.92, 1.02, -0.43], "Hf1": [-0.77, 2.15, 0.73], "O258": [-1.59, -0.86, -2.33], "O96": [-0.01, -0.66, 2.91], "O261": [-3.05, -1.07, -0.16], "O124": [-1.03, -2.78, 1.54], "Hf8": [-3.77, 0.61, 0.99]}}, "other_routes_in_r²SCAN": ["Its start relaxed to quite another structure."], "run_times": ["r²SCAN relaxation in our DFT code (261 atoms): 95 s on 16 vCPUs (AMD EPYC).", "r²SCAN single point with a search for lower states in our DFT code (261 atoms): 261 s on 16 vCPUs (AMD EPYC).", "sketches of the reaction's routes from a model of springs: 5 s on 2 vCPUs (AMD EPYC).", "searches for saddles and their ends with a learned potential, and not DFT (261 atoms): 52 s on one shared H100.", "r²SCAN single point in our DFT code, 4 runs (261 atoms): 89 to 178 s each on 16 vCPUs (AMD EPYC, AMD EPYC 9755, Intel Xeon).", "r²SCAN relaxation of a reaction's end in our DFT code, 4 runs (261 atoms): 259 to 595 s each on 16 vCPUs (AMD EPYC, AMD EPYC 9755, Intel Xeon, Intel Xeon 6975P-C).", "r²SCAN elastic band in our DFT code (261 atoms): 48 s on one H100.", "r²SCAN single point with a search for lower states in our DFT code, 3 runs (261 atoms): 18 s each on one H100.", "HSE06 relaxation in our DFT code (261 atoms): 481 s on 32 vCPUs (AMD EPYC).", "HSE06 single point with a search for lower states in our DFT code (261 atoms): 63 s on one H200.", "HSE06 relaxation of a reaction's end in our DFT code, 2 runs (261 atoms): 20 to 21 s each on one H100.", "HSE06 elastic band in our DFT code (261 atoms): 150 s on one H100.", "HSE06 single point with a search for lower states in our DFT code, 3 runs (261 atoms): 60 to 62 s each on one H100.", "HISS single point with a search for lower states in our DFT code, 3 runs (261 atoms): 77 to 80 s each on one H100.", "HISS single point with a search for lower states in our DFT code (261 atoms): 75 s on one H200.", "r²SCAN displacements of hydrogen in our DFT code, 3 runs (261 atoms): 433 to 497 s each on 16 vCPUs (AMD EPYC 9755, Intel Xeon 6975P-C)."]}